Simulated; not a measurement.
{"formula": "Rb2NaScF6", "space_group": "Fm-3m", "property": "orbital make-up of the electronic states", "method": {"name": "r²SCAN, with Löwdin's projections of the states", "program": "our DFT code", "known_error": "In our tests on 61 crystals, our DFT code and VASP agreed within 0.05 eV on a centre and 1 point on a share nine times in ten, but another choice of orbitals often changes a share by 10 to 60% of itself, and typically moves a centre by 0.1 eV, or by 0.3 for an early metal's d and 0.7 for a metal's p."}, "notes": ["Our DFT code projects the states on free atoms' orbitals, made orthogonal by Löwdin's method, and our own script averages over energy, so counts and shares are approximate.", "A shell's centre is the mean energy of the middle 80% of its filled states, over all its element's atoms, and its marks are the means around their 10% and 90% points. Its count includes its share of the bonds, so a formally empty shell has one too.", "What a shell has below the lowest energy that is counted, as in the 2s bands of N, O and F, is left out, so its count can be short.", "Energies are from the valence-band top, and states are counted down to −12 eV, or −17 for Rb 4p. A shell may have gaps between its marks, so its centre is a mean and needn't be a level. Weight in a distant band can pull a mark far out, and the centre too.", "The shares of the highest filled and the lowest empty state are means over any states that are degenerate with them. Those within 0.3 eV can differ, since a flatter band nearby can outweigh that state.", "The rest of the states lies in shells that aren't named, such as most elements' outer s, or in no orbital, as between the atoms. Most metals' empty p shells aren't projected on, so their neighbours' counts and shares take in part of that weight.", "The d shell of Sc is wide enough to take in part of the neighbours' states, so its weight in the filled states can be too high.", "These states are calculated without spin–orbit coupling, which would split Rb 4p.", "The remaining notes are on the crystal's structure and ground state.", "The gap of a halide in r²SCAN is typically 25 to 35% too narrow, by our tests."], "structure": {"cell": {"a": 8.571}, "sites": [["Rb", "8c", 0.25, 0.25, 0.25], ["Na", "4a", 0, 0, 0], ["Sc", "4b", 0.5, 0.5, 0.5], ["F", "24e", 0.2647, 0, 0]], "relaxed_in": "r²SCAN", "starting_structure": "a calculated one from the Materials Project"}, "values": {"filled_shells": {"Rb 4p": {"electrons_per_atom": 6.0, "centre_eV": -6.62, "lower_mark_eV": -6.7, "upper_mark_eV": -6.5}, "Sc 3d": {"electrons_per_atom": 1.1, "centre_eV": -1.54, "lower_mark_eV": -2.2, "upper_mark_eV": -1.2}, "F 2p": {"electrons_per_atom": 5.7, "centre_eV": -0.87, "lower_mark_eV": -1.8, "upper_mark_eV": -0.2}}, "shares_within_0.3_eV_of_the_valence_band_top_percent": {"F 2p": 99, "the rest": 1}, "shares_within_0.3_eV_of_the_conduction_band_bottom_percent": {"Sc 3d": 88, "F 2p": 9, "the rest": 3}, "shares_of_the_highest_filled_state_percent": {"F 2p": 100}, "shares_of_the_lowest_empty_state_percent": {"Sc 3d": 86, "F 2p": 9, "the rest": 5}}, "ground_state": {"method": "r²SCAN", "program": "our DFT code", "energy_above_hull_meV_per_atom": 0, "magnetic_order": "none"}, "notes_on_the_results": {"notes": ["The highest energy at which Rb 4p holds most of the states is −6.41 eV, and the next band begins 4.20 eV above that."]}, "run_times": {"this_property": ["Our DFT code, r²SCAN single point with density of states (10 atoms, 5×5×5 k-mesh, 11×11×11 k-mesh for the density of states): 5 s on 16 vCPUs (Intel Xeon)."]}}